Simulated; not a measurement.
{"material": "amorphous SiO₂/largely crystalline HfO₂ with an oxide layer of 50% Be and 50% Ga", "family": "dipole layers between amorphous silica and largely crystalline hafnia", "design": {"dopant": "Be", "codopant": "Ga", "share": 50}, "added_cations_1e14_per_cm2": {"Be": 3.63, "Ga": 3.63}, "method": "Learned potentials made this structure. NEP89 quenched the two films, and PET-MAD relaxed them, and then, with every mass set to 25 u, melted the middle of the stack at 5000 K, held it at 3200 K for 4.5 ps, cooled it to 1400 K in 9 ps and then to 100 K, and relaxed it. r²SCAN at 500 eV (PAW, Γ point, dipole correction) then relaxed it for up to 12 steps, towards 0.12 eV/Å. Atoms tagged 0 stayed where the potentials put them, and those tagged 2 moved as one body. The undoped stacks' and crystalline oxides' values were calculated beforehand in the DFT code, with the same PAW files. A threshold shift is the vacuum step of a blank, which is the same stack with a layer of HfO₂, less this stack's.", "check_against_measurements": "This method missed its check: for six elements, differences between mean shifts were 0.32 V off, where 0.25 was allowed and predicting no change gives 0.44. That supports a large change's direction, and not its size. The other quantities are unchecked. No measured shift was compared for Be. No measured shift was compared for Ga.", "limits": "There is no silicon channel, gate metal or fixed charge, and the layer was put at the interface by hand. The potentials have no explicit long-range electrostatics. PET-MAD's energies favour large dipoles more than r²SCAN's do, so it probably exaggerates differences between layers. The slab's free faces can set its gap. The melt's height is fixed by an assumed volume for each oxide, which the added thickness mostly repeats.", "note": "This is one small glass. Its step scatters from glass to glass by 0.6 to 1.2 V, depending on the layer, so only the mean of many is a prediction. A state's shares are as the DFT code divides it among the atoms, and another division would give other shares.", "zero_of_the_shifts": "The blank only adds HfO₂ to HfO₂, which should shift nothing, yet its vacuum step lies 0.26 ± 0.05 V from that of the stack with no layer, for an unknown cause. So the zero of these shifts is unsure by about that much, and those from the blank were mostly more negative than the measured ones.", "threshold_shift_of_all_cells_V": {"mean": 0.03, "standard_error": 0.076, "cells": 126, "mean_from_the_stack_with_no_layer": 0.293}, "r2SCAN": {"vacuum_step_hafnia_less_silica_eV": -2.076, "slab_gap_eV": 3.908, "highest_filled_state_shares": {"O": 0.94, "Si": 0.0, "Hf": 0.05, "Be": 0.0, "Ga": 0.0}, "lowest_empty_state_shares": {"O": 0.41, "Si": 0.0, "Hf": 0.56, "Be": 0.02, "Ga": 0.0}, "threshold_shift_V": 0.432, "largest_force_left_eV_per_angstrom": 0.115, "dopants": {"Be": {"effective_coordination_number": 2.98, "oxygen_bond_angstrom": 1.556, "share_of_its_oxygens_on_Si": 0.1, "share_of_its_oxygens_on_Hf": 0.8}, "Ga": {"effective_coordination_number": 3.77, "oxygen_bond_angstrom": 1.846, "share_of_its_oxygens_on_Si": 0.65, "share_of_its_oxygens_on_Hf": 0.41}}, "Si_O_Si_bridges": 43, "oxygens_on_one_Si": 11, "O_O_bonds": 0}, "structure_from_the_learned_potentials": {"cell_angstrom": [10.5, 10.5, 28.0], "elements": "O Si Si O O Si Si O O Si O O Si O O O O O Si O O O O O O O O O Si O O Si O O O Si Si O O O Si O O O Si O O Si O O Si Si Si O Si O O O O Si O O Si Si Si O Si Si O O O O O O Hf O Hf Hf O O O O Hf Hf O Hf O O O O O O Hf Hf O O Hf Hf O O Hf O O Hf Hf O O O O Hf Hf O O Hf O O Hf O O O O O Hf O O Hf O Hf O Hf O O O O Hf O O O Hf O O O O Hf O O O O O O Be O Ga Ga Be Be Ga Ga O O O Be", "tags": "011101000001011010001111010101010000000011110111101000111001010111011001112211222121221112221211221122122221111211211122121212111222221211221121111111111111111111", "positions_angstrom": [[0.079, 10.281, 7.658], [9.154, 2.171, 10.892], [8.043, 5.363, 10.955], [0.73, 3.602, 9.752], [1.404, 2.57, 7.454], [6.852, 3.34, 9.109], [5.028, 10.358, 7.022], [2.867, 2.865, 5.344], [10.083, 4.404, 7.678], [9.795, 4.608, 6.066], [2.537, 8.238, 8.426], [8.051, 2.515, 9.745], [1.362, 2.436, 5.833], [10.283, 9.002, 13.902], [4.322, 8.959, 10.728], [9.0, 10.304, 5.499], [9.098, 8.85, 11.807], [5.268, 10.115, 8.602], [1.043, 3.939, 8.254], [8.203, 4.44, 5.715], [8.778, 9.111, 9.125], [7.365, 5.865, 12.333], [2.501, 1.684, 13.526], [0.652, 8.753, 10.35], [4.459, 1.349, 6.719], [1.447, 9.96, 12.438], [0.972, 0.906, 5.442], [8.778, 6.701, 10.34], [0.024, 10.211, 6.021], [2.977, 2.866, 10.775], [4.045, 9.175, 6.489], [6.84, 0.907, 12.487], [6.815, 3.069, 7.498], [0.403, 8.743, 5.499], [2.076, 5.134, 7.859], [9.358, 0.05, 8.71], [3.682, 5.298, 8.081], [0.218, 3.483, 5.306], [10.279, 6.094, 5.617], [7.656, 1.917, 5.38], [4.351, 3.793, 10.552], [1.375, 4.673, 12.028], [4.804, 4.247, 11.996], [6.193, 0.413, 11.054], [0.621, 7.326, 6.24], [3.998, 5.13, 9.666], [8.297, 1.621, 12.173], [5.629, 9.676, 10.148], [6.752, 8.475, 10.436], [2.228, 7.192, 6.029], [0.338, 8.79, 12.059], [4.264, 2.882, 6.19], [7.805, 0.562, 6.244], [8.265, 0.832, 7.789], [2.47, 0.095, 13.54], [5.415, 2.891, 9.732], [7.113, 4.851, 9.712], [6.435, 10.212, 6.24], [4.238, 3.925, 7.448], [1.746, 6.286, 11.607], [4.31, 6.599, 7.328], [1.421, 6.389, 10.025], [3.308, 7.849, 7.038], [1.47, 3.264, 11.111], [1.149, 7.758, 9.148], [9.814, 0.907, 10.014], [7.058, 3.302, 5.927], [8.351, 8.261, 10.408], [3.217, 6.624, 12.046], [5.545, 3.432, 5.311], [0.199, 7.421, 7.824], [0.236, 2.409, 11.819], [6.636, 7.044, 17.856], [5.807, 4.668, 14.669], [4.157, 3.76, 21.168], [0.275, 3.763, 22.643], [5.584, 8.805, 18.496], [4.14, 8.549, 14.949], [5.573, 5.515, 20.685], [3.043, 5.51, 20.88], [2.717, 0.259, 22.691], [9.53, 0.326, 18.955], [6.821, 2.009, 22.269], [8.52, 7.51, 17.066], [8.294, 5.51, 20.881], [6.822, 9.008, 22.269], [5.348, 7.519, 13.743], [4.242, 1.941, 17.11], [0.676, 3.51, 14.496], [7.966, 7.258, 22.692], [5.526, 3.763, 22.641], [5.57, 2.013, 20.683], [2.874, 3.642, 17.406], [1.572, 9.008, 22.27], [8.175, 5.563, 16.339], [1.479, 4.764, 16.673], [1.572, 5.509, 22.271], [4.158, 7.26, 21.17], [9.558, 7.525, 18.879], [2.615, 7.41, 15.002], [1.572, 2.009, 22.269], [0.276, 0.263, 22.642], [9.094, 4.848, 14.146], [9.409, 3.76, 21.169], [9.408, 7.262, 21.169], [0.275, 7.264, 22.645], [0.321, 2.014, 20.685], [9.536, 3.229, 17.559], [7.413, 1.525, 17.869], [7.361, 5.891, 14.349], [5.547, 5.491, 18.51], [3.044, 9.009, 20.881], [1.735, 1.882, 16.846], [10.143, 4.693, 16.02], [7.967, 0.259, 22.691], [4.365, 5.13, 16.91], [0.307, 9.144, 18.566], [4.354, 3.743, 19.054], [2.716, 7.257, 22.693], [3.043, 2.012, 20.88], [4.583, 9.31, 16.771], [8.294, 9.01, 20.881], [0.905, 8.319, 15.541], [2.718, 3.759, 22.694], [3.509, 3.683, 14.799], [9.407, 0.261, 21.167], [7.422, 9.375, 17.93], [5.577, 2.099, 18.57], [1.711, 3.431, 18.982], [4.157, 0.261, 21.168], [5.525, 0.264, 22.641], [0.323, 5.514, 20.686], [8.294, 2.011, 20.879], [5.525, 7.263, 22.644], [2.96, 0.223, 17.289], [0.322, 9.013, 20.685], [9.849, 9.168, 16.762], [1.661, 0.306, 18.841], [6.822, 5.509, 22.27], [5.572, 9.013, 20.686], [4.44, 7.21, 19.078], [6.838, 3.851, 18.375], [7.968, 3.759, 22.693], [0.525, 2.016, 18.502], [7.866, 7.786, 14.968], [2.324, 10.105, 15.165], [10.352, 6.737, 16.096], [7.13, 10.16, 13.485], [9.07, 4.106, 11.392], [1.868, 8.821, 17.345], [2.149, 2.928, 14.391], [3.859, 9.703, 13.309], [8.462, 9.034, 13.744], [10.174, 3.95, 12.989], [8.021, 2.992, 17.847], [8.156, 0.192, 18.14], [4.412, 7.953, 12.191], [4.95, 3.363, 13.548], [0.697, 7.211, 12.43], [5.867, 1.866, 13.317], [4.564, 0.191, 18.965], [4.482, 4.739, 15.451]]}, "structure_after_r2SCAN": {"cell_angstrom": [10.5, 10.5, 28.0], "elements": "O Si Si O O Si Si O O Si O O Si O O O O O Si O O O O O O O O O Si O O Si O O O Si Si O O O Si O O O Si O O Si O O Si Si Si O Si O O O O Si O O Si Si Si O Si Si O O O O O O Hf O Hf Hf O O O O Hf Hf O Hf O O O O O O Hf Hf O O Hf Hf O O Hf O O Hf Hf O O O O Hf Hf O O Hf O O Hf O O O O O Hf O O Hf O Hf O Hf O O O O Hf O O O Hf O O O O Hf O O O O O O Be O Ga Ga Be Be Ga Ga O O O Be", "tags": "011101000001011010001111010101010000000011110111101000111001010111011001112211222121221112221211221122122221111211211122121212111222221211221121111111111111111111", "positions_angstrom": [[0.079, 10.281, 7.658], [9.059, 2.129, 10.892], [7.944, 5.359, 10.885], [0.698, 3.599, 9.741], [1.404, 2.57, 7.454], [6.776, 3.3, 9.1], [5.028, 10.358, 7.022], [2.867, 2.865, 5.344], [10.083, 4.404, 7.678], [9.795, 4.608, 6.066], [2.537, 8.238, 8.426], [7.957, 2.463, 9.755], [1.362, 2.436, 5.833], [10.143, 8.959, 13.81], [4.27, 8.891, 10.677], [9.0, 10.304, 5.499], [8.998, 8.814, 11.727], [5.268, 10.115, 8.602], [1.043, 3.939, 8.254], [8.203, 4.44, 5.715], [8.738, 9.108, 9.069], [7.222, 5.895, 12.226], [2.354, 1.635, 13.458], [0.578, 8.721, 10.309], [4.459, 1.349, 6.719], [1.303, 9.938, 12.365], [0.972, 0.906, 5.442], [8.704, 6.669, 10.25], [0.024, 10.211, 6.021], [2.9, 2.851, 10.795], [4.045, 9.175, 6.489], [6.731, 0.88, 12.48], [6.815, 3.069, 7.498], [0.403, 8.743, 5.499], [2.076, 5.134, 7.859], [9.358, 0.05, 8.71], [3.682, 5.298, 8.081], [0.218, 3.483, 5.306], [10.279, 6.094, 5.617], [7.656, 1.917, 5.38], [4.283, 3.75, 10.53], [1.28, 4.652, 12.031], [4.774, 4.18, 11.97], [6.102, 0.377, 11.051], [0.621, 7.326, 6.24], [3.973, 5.111, 9.667], [8.189, 1.606, 12.178], [5.577, 9.641, 10.13], [6.695, 8.441, 10.375], [2.228, 7.192, 6.029], [0.221, 8.75, 12.002], [4.264, 2.882, 6.19], [7.805, 0.562, 6.244], [8.265, 0.832, 7.789], [2.335, 0.044, 13.456], [5.333, 2.841, 9.7], [7.013, 4.822, 9.662], [6.435, 10.212, 6.24], [4.238, 3.925, 7.448], [1.665, 6.248, 11.607], [4.31, 6.599, 7.328], [1.407, 6.376, 10.018], [3.308, 7.849, 7.038], [1.386, 3.25, 11.117], [1.145, 7.74, 9.136], [9.765, 0.886, 10.033], [7.058, 3.302, 5.927], [8.287, 8.229, 10.318], [3.133, 6.566, 12.078], [5.545, 3.432, 5.311], [0.199, 7.421, 7.824], [0.119, 2.41, 11.791], [6.34, 6.996, 17.693], [5.576, 4.618, 14.608], [3.822, 3.694, 20.993], [-0.06, 3.696, 22.467], [5.311, 8.738, 18.354], [3.932, 8.467, 14.854], [5.238, 5.448, 20.51], [2.708, 5.443, 20.705], [2.382, 0.192, 22.516], [9.23, 0.256, 18.78], [6.486, 1.942, 22.093], [8.25, 7.466, 16.929], [7.959, 5.444, 20.705], [6.487, 8.942, 22.094], [5.223, 7.443, 13.716], [3.971, 1.878, 16.933], [0.454, 3.444, 14.441], [7.631, 7.192, 22.517], [5.191, 3.696, 22.465], [5.235, 1.946, 20.508], [2.582, 3.603, 17.252], [1.237, 8.941, 22.095], [7.906, 5.516, 16.243], [1.182, 4.746, 16.609], [1.237, 5.442, 22.096], [3.823, 7.194, 20.994], [9.27, 7.456, 18.728], [2.419, 7.317, 14.908], [1.236, 1.943, 22.093], [-0.059, 0.196, 22.467], [8.84, 4.776, 14.064], [9.074, 3.693, 20.993], [9.073, 7.195, 20.994], [-0.06, 7.198, 22.469], [-0.014, 1.947, 20.51], [9.234, 3.168, 17.442], [7.119, 1.463, 17.716], [7.116, 5.858, 14.234], [5.258, 5.44, 18.346], [2.709, 8.942, 20.705], [1.458, 1.827, 16.679], [9.863, 4.632, 15.929], [7.632, 0.192, 22.516], [4.061, 5.118, 16.772], [0.037, 9.08, 18.41], [4.054, 3.683, 18.882], [2.381, 7.19, 22.518], [2.708, 1.945, 20.704], [4.325, 9.244, 16.651], [7.958, 8.944, 20.705], [0.704, 8.206, 15.438], [2.383, 3.692, 22.519], [3.26, 3.646, 14.707], [9.072, 0.194, 20.992], [7.15, 9.312, 17.775], [5.283, 2.045, 18.397], [1.433, 3.342, 18.837], [3.822, 0.194, 20.992], [5.19, 0.198, 22.466], [-0.012, 5.448, 20.511], [7.959, 1.944, 20.703], [5.19, 7.197, 22.469], [2.698, 0.167, 17.145], [-0.013, 8.947, 20.509], [9.61, 9.109, 16.611], [1.369, 0.247, 18.676], [6.487, 5.442, 22.095], [5.237, 8.946, 20.51], [4.144, 7.153, 18.909], [6.536, 3.79, 18.204], [7.633, 3.692, 22.518], [0.243, 1.949, 18.331], [7.7, 7.73, 14.841], [2.152, 10.03, 15.062], [10.094, 6.674, 15.967], [7.012, 10.122, 13.456], [8.961, 4.112, 11.341], [1.62, 8.737, 17.231], [1.922, 2.858, 14.32], [3.714, 9.638, 13.221], [8.329, 8.98, 13.652], [9.996, 3.931, 12.944], [7.718, 2.927, 17.685], [7.876, 0.136, 17.951], [4.349, 7.876, 12.123], [4.752, 3.274, 13.512], [0.592, 7.177, 12.392], [5.737, 1.812, 13.319], [4.254, 0.137, 18.806], [4.222, 4.716, 15.33]]}, "run_times": ["melt and quench of 2 cells with the learned potential PET-MAD, 64 runs (162 atoms): 2,162 to 5,181 s each on 4 vCPUs (AMD EPYC, Intel Xeon).", "r²SCAN relaxation, 127 runs (162 atoms): 99 to 544 s each on 16 vCPUs (AMD EPYC, Intel Xeon).", "HSE06 single point, 4 runs (162 atoms): 390 to 727 s each on 16 vCPUs (AMD EPYC, Intel Xeon)."]}